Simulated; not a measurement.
{"formula": "Mg2Au8Ge", "space_group": "Immm", "property": "optical response and colour of a metal", "method": {"name": "r²SCAN", "program": "dft", "known_error": "In our tests on 21 metals, its reflectance near 633 nm missed the measured one by 4 percentage points in the median, but by 19 to 28 in copper, TiN and AuAl₂, and in an earlier test by 38 in VN."}, "notes": ["The spectrum is that of independent particles, without local fields or spin–orbit coupling. The free electrons' damping isn't calculated, but taken as 0.1 eV. The transitions between bands are smeared by 0.1 eV, and their lifetimes, which would smooth peaks and dips, are left out.", "A reflectance is a flat surface's at normal incidence, and the colour is that of its mirror reflection in daylight. They and ε are means over polarisations. The film is free-standing and has that mean ε, and the sunlight is AM1.5G. The sphere is far smaller than the wavelength, and a value for a range is a mean over photon energy.", "r²SCAN puts the filled d bands of Au too high, so any transitions from them begin too low, in a true metal by some tenths of an eV.", "The lowest plasmon is taken as the first energy at which ε₁ rises through zero with an ε₂ under 2, or under 5 if that zero is sharp."], "values": {"unscreened_plasma_energy_of_free_electrons_eV": 6.24, "least_unscreened_plasma_energy_over_polarisations_eV": 5.69, "polarisation_of_plasmon_and_onset": "along b", "lowest_plasmon_eV": null, "interband_onset_eV": null, "reflectance_percent": {"450 nm": 65, "550 nm": 71, "633 nm": 74, "650 nm": 74}, "permittivity_at_633_nm": {"ε1": -16, "ε2": 18}, "interband_ε2": {"0.5 eV": 101, "0.75 eV": 59, "1 eV": 36, "1.25 eV": 25, "1.5 eV": 26, "2 eV": 16, "3 eV": 7.9, "5 eV": 4.8}, "plasmonic_quality_−ε1/ε2_at_633_nm": 0.93, "colour_CIELAB": {"L*": 87, "a*": 1, "b*": 5, "C*": 5}, "sunlight_absorbed_by_an_opaque_piece_percent": 26, "daylight_through_a_10_nm_film_percent": 26, "width_of_hyperbolic_range_eV": 0.0, "absorption_of_a_small_sphere_in_water_um2_per_um3": {"400 to 700 nm": 19, "700 to 1350 nm": 3.3}, "mean_interband_ε2_from_800_to_2500_nm": 44}, "structure": {"cell": {"a": 4.61, "b": 6.207, "c": 13.74}, "sites": [["Mg", "4i", 0, 0, 0.1871], ["Au", "4g", 0, 0.2357, 0], ["Au", "4j", 0.5, 0, 0.3141], ["Au", "8l", 0, 0.2708, 0.3627], ["Ge", "2c", 0.5, 0.5, 0]], "relaxed_in": "r²SCAN", "starting_structure": "a calculated one from the Alexandria database"}, "ground_state": {"method": "r²SCAN", "program": "dft", "energy_above_hull_meV_per_atom": 67, "magnetic_order": "none"}, "notes_on_the_results": {"notes": ["The free electrons' plasma energy is 6.24 eV (6.4 along a, 6.6 along b and 5.7 along c). The plasmon is given for light polarised along b, where the crystal conducts best. That polarisation's ε₁ first rises through zero at 9.99 eV, but with an ε₂ of 2.3 that is too damped to count as a plasmon. With such a loss a zero counts only if its width is under a fifth of its energy, and this one's width is more than that energy. That polarisation has no plasmon up to 22 eV.", "For light polarised along b, the ε₂ of the transitions between bands is already over 1 at 0.3 eV, the lowest energy that is looked at, so no onset is given.", "At 633 nm, depending on the polarisation, it reflects 74% along a, 76% along b and 71% along c, a contrast of 4 points by the unrounded values.", "The absorption of a small sphere of it in water has no strong, clear peak between 0.5 and 5 eV, but rises to 89 μm² per μm³ by 5 eV. The sphere's plasmon needs ε₁ near −3.5 and a small ε₂.", "From 6.73 eV to 8 eV, the highest that is looked at, ε₁ is negative for one polarisation and positive for another. But to count as hyperbolic it has to be larger in size than ε₂ in both, and no such range is 0.05 eV wide. Within that stretch it comes nearest at 7.02 eV, where ε is 0.33 + 3.4i along a, −0.24 + 3.8i along b and −0.32 + 3.4i along c."]}, "run_times": {"this_property": ["r²SCAN single point with independent-particle optics (11 atoms, 320 k-points, 160-point k-mesh for the optics, 153 bands, k·p interpolation between the k-points): 2.1 min on 4 vCPUs (AMD EPYC)."]}}